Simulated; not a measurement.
{"subject": "Diffusion of one S adatom on V(110)", "series": ["Adatoms on V(110), in which the adatom changes", "S adatoms on metals' bcc (110) faces, in which the substrate's metal changes"], "substrate": "The cell has V₆₄ and one adatom, in 10.25 × 10.25 Å at 109°, and is 21.7 Å high. It was cut from the bcc crystal (a = 2.959 Å in PBEsol), with close-packed rows along x, and its lowest 32 atoms are held. The clean slab was relaxed in each semilocal method, also from one random shake, which found nothing lower by over 0.02 eV. No other reconstruction was tried, whatever the real face does.", "method": {"PBEsol": "Plane-wave PAW in the DFT code, with a cutoff of 420 eV (the middle of a smooth one), 3 × 3 k-points centred on Γ, Gaussian smearing of 0.15 eV extrapolated to zero, and a dipole correction. Sites and saddles were run without spin, unless a test of each found a lower magnetic state. Each site and saddle is converged to 0.03 eV/Å on DFT's own forces, and each saddle's DFT curvature along its path is negative or nearly zero, unless a doubt says otherwise. Forces had an SCF tolerance of 1e-6 eV an atom, which is looser than the default. Each energy had the default, and the program's search for lower electronic states. In a magnetic slab that search keeps the order of the slab's moments.", "r²SCAN+rVV10": "Converged in the same way at its own lattice constant (+0.6%), with a cutoff of 450 eV. Its points began at PBEsol's, and it had no search of its own for other sites or paths.", "RPBE": "Converged in the same way at its own lattice constant (+2.1%), with a cutoff of 420 eV. Its points began at PBEsol's, and it had no search of its own for other sites or paths.", "search": "The learned potential PET-OMat-S v1.0.0 and then PET-MAD-S v1.6.0, corrected to this case's 13 PBEsol points, proposed the structures. From 6 unlike places it found 1 site and traced 2 paths between sites. Exchange with the surface's atoms isn't covered. Every energy here is DFT's, but which sites a saddle joins, and the stability of each point in other directions, rest on that corrected potential.", "left_out": "The energies have no zero-point or thermal part, and no spin–orbit coupling. The cell is neutral, and the surface has no defects but those named."}, "known_errors": ["Against 87 measured barriers on flat faces, mostly of metals, r²SCAN+rVV10's median error is 26% (0.08 eV), more often too high than too low, which misses our mark of 20%. Between cases that share an adatom or a substrate and differ by over 0.1 eV, it has the right order in 169 of 186 pairs, with a mean error of 47% of the mean difference. The measurements have errors too, and those of different laboratories sometimes differ severalfold. On the 67 that all three have, the median errors are 25% in r²SCAN+rVV10, 26% in PBEsol and 19% in RPBE.", "Against 26 measured adsorption energies of metal atoms, nearly all on metals, r²SCAN+rVV10's median error is 26% (0.53 eV; always guessing the measured median gives 15%), and it binds too strongly in 21. That misses our mark of 10%.", "A harder search from other starts, begun on another potential, was made for 24 random cases of this sort. It changed none of 31 barriers by over 0.03 eV, and 2 more had a value in only one of the searches. Rearranged structures are only met by chance, and it met one over 0.1 eV below the usual search's lowest in 1 of those cases. In one its lowest site was 1.6 eV (20%) higher.", "In 15 random cases on flat metals, two more layers with a finer k-mesh and more vacuum changed barriers by a mean of 0.01 eV (2% of their mean size) and at most 0.03 eV, and adsorption energies by a mean of 0.04 eV (1% or less of their mean size) and at most 0.14 eV. In 1 case the larger cell gave no barrier. In one more the two cells' lowest sites were unlike structures, 2.8 eV apart.", "In 11 random cases on flat metals, a wider cell changed barriers by a mean of 0.01 eV (3% of their mean size) and at most 0.07 eV, and adsorption energies by a mean of 0.04 eV (1% of their mean size) and at most 0.11 eV. In one more the two cells' lowest sites were unlike structures, 1.1 eV apart."], "meanings": "An adsorption energy is from the clean slab and the free atom, and is negative where the atom binds. A barrier for hopping is the highest saddle on the lowest route that was found from the adatom's lowest site to a copy of it, less that site's energy. A structure counts as rearranged, and not as a site, if an atom of the slab has left its place, or if the adatom lies over 2 Å below where it would touch the slab from above (by covalent radii).", "doubts": ["Some of these results are doubtful; see the notes after them."], "energies_eV": {"barrier for hopping, in the easiest direction": {"PBEsol": 0.472, "r²SCAN+rVV10": 0.598, "RPBE": 0.469}, "adsorption energy": {"PBEsol": -6.985, "r²SCAN+rVV10": -6.727, "RPBE": -6.159}}, "agreement_between_methods": ["The barrier for hopping spans 0.129 eV among these 3 methods, or 25% of their mean size.", "The adsorption energy spans 0.826 eV among these 3 methods, or 12% of their mean size.", "They agree on the sign of each energy that more than one of them gives."], "rates_per_second": {"about": "At 25, 100, 250 and 400 °C, for crossing one copy of that saddle from the site that its barrier counts from, by transition-state theory with no tunnelling or recrossing. Every method takes PBEsol's prefactors, which treat the adatom alone, on a held slab, as a quantum harmonic oscillator. The prefactors haven't been checked against measurements, and an error of 0.1 eV in a barrier changes a rate 49-fold at 25 °C and 5.6-fold at 400 °C.", "hopping, in the easiest direction": {"prefactor": "4.2e12, 4.2e12, 4.2e12, 4.2e12 (from vibrations of 4.1, 8.1 and 9.8 THz at the site, and 7.8 and 10.0 THz across the saddle)", "PBEsol": "4.5e4, 1.8e6, 1.2e8, 1.2e9", "r²SCAN+rVV10": "3.3e2, 3.5e4, 7.3e6, 1.4e8", "RPBE": "5.0e4, 1.9e6, 1.3e8, 1.3e9", "fastest_over_slowest": "1.5e2, 55, 17, 9.2"}}, "routes_in_PBEsol": {"barrier for hopping, in the easiest direction": "Routes of this height span the whole plane. On the corrected potential one of them has 1 move, of 2.6 Å, and advances by (0.8, -2.4) Å."}, "sites_and_saddles_in_PBEsol": {"lowest site": {"place": "a long bridge (the lattice's own site)", "nearest_neighbours_A": "2 V at 2.26, 2 V at 2.59", "height_over_the_clean_slab's_outermost_atom_A": 1.63, "most_displaced_atom_of_the_slab": "V, by 0.11 Å", "adatom's_Bader_charge_e": -1.0, "adatom's_Hirshfeld_moment_muB": 0.0, "change_in_the_work_function_eV": 0.05, "atoms_around_the_adatom_A": "S 0.00 0.00 0.00; V -0.91 -1.29 -1.61; V 0.91 1.29 -1.61; V 1.70 -1.20 -1.53; V -1.70 1.20 -1.53; V 0.00 0.00 -3.59; V -3.43 -1.19 -1.65; V 3.43 1.19 -1.65; V -0.02 3.63 -1.65; V 0.02 -3.63 -1.65"}, "saddle of the hop": {"energy_over_the_lowest_site_eV": 0.472, "place": "a short bridge", "nearest_neighbours_A": "2 V at 2.25", "height_over_the_clean_slab's_outermost_atom_A": 1.66, "most_displaced_atom_of_the_slab": "V, by 0.25 Å", "adatom's_Bader_charge_e": -0.97, "adatom's_Hirshfeld_moment_muB": 0.0, "change_in_the_work_function_eV": 0.04, "adatom's_rough_share_of_the_motion_along_the_path": 0.89, "atoms_around_the_adatom_A": "S 0.00 0.00 0.00; V 1.51 -0.10 -1.66; V -1.51 0.11 -1.66; V -0.39 -2.29 -1.56; V 0.39 2.30 -1.57; V 2.21 -2.46 -1.65; V -2.21 2.47 -1.65; V 0.42 -1.21 -3.60; V -0.42 1.22 -3.60; V -2.97 -2.39 -1.67; V 2.97 2.40 -1.67"}}, "clean_surface": {"work_function_eV": {"PBEsol": 4.88, "r²SCAN+rVV10": 4.93, "RPBE": 4.61}, "top_layer's_d_band_centre_from_the_Fermi_level_eV": {"PBEsol": {"V": 0.76}}, "largest_Hirshfeld_moment_of_an_atom_muB": {"PBEsol": 0.0, "r²SCAN+rVV10": 1.69, "RPBE": 0.61}}, "free_atom": {"moment_muB": {"PBEsol": 2.0, "r²SCAN+rVV10": 2.0, "RPBE": 2.0}}, "notes_on_the_results": {"doubts": ["For the lowest site, the program warned in RPBE that it couldn't confirm the electronic state as the lowest.", "The clean slab is magnetic in r²SCAN+rVV10 (up to 1.69 μB on an atom) and RPBE (up to 0.61 μB on an atom), but not in PBEsol. That magnetism may be an error of the functional, which its values then carry."]}, "run_times": ["r²SCAN+rVV10 relaxation of a bulk metal in the DFT code (1 atoms): 10 s on 8 vCPUs (AMD EPYC).", "r²SCAN+rVV10 relaxation of a clean slab (64 atoms): 3,314 s on 16 vCPUs (AMD EPYC).", "PBEsol relaxation of a bulk metal in the DFT code (1 atoms): 11 s on 8 vCPUs (AMD EPYC).", "PBEsol relaxation of a clean slab, 2 runs (64 atoms): 143 to 254 s each on 16 vCPUs (AMD EPYC).", "search for sites and paths on the learned potential PET-OMat-S v1.0.0 (65 atoms): 69 s on 8 vCPUs (Intel Xeon).", "PBEsol single points that steer the search in the DFT code, 2 runs (65 atoms): 11 to 16 s each on one H100.", "search for sites and paths on the learned potential PET-MAD-S v1.6.0, corrected to the DFT points so far, 2 runs (65 atoms): 199 to 228 s each on 8 vCPUs (AMD EPYC).", "PBEsol points that settle a minimum, and its search for lower states, in the DFT code (65 atoms): 36 s on one H100.", "PBEsol points that settle a saddle, and its search for lower states, in the DFT code (65 atoms): 43 s on one H100.", "PBEsol single point of a clean slab, with the search for lower states, in the DFT code (64 atoms): 211 s on 16 vCPUs (AMD EPYC).", "PBEsol states of a free atom in the DFT code (1 atoms): 37 s on 8 vCPUs (AMD EPYC).", "PBEsol single points for the adatom's vibrations in the DFT code, 2 runs (65 atoms): 19 to 30 s each on one H100.", "r²SCAN+rVV10 single point of a clean slab, with the search for lower states, in the DFT code (64 atoms): 367 s on 16 vCPUs (AMD EPYC).", "r²SCAN+rVV10 states of a free atom in the DFT code (1 atoms): 236 s on 8 vCPUs (AMD EPYC).", "r²SCAN+rVV10 points that settle a minimum, and its search for lower states, in the DFT code (65 atoms): 55 s on one H100.", "r²SCAN+rVV10 points that settle a saddle, and its search for lower states, in the DFT code (65 atoms): 64 s on one H100.", "RPBE relaxation of a bulk metal in the DFT code (1 atoms): 10 s on 8 vCPUs (AMD EPYC).", "RPBE relaxation of a clean slab, 2 runs (64 atoms): 353 to 383 s each on 16 vCPUs (AMD EPYC).", "RPBE single point of a clean slab, with the search for lower states, in the DFT code (64 atoms): 347 s on 16 vCPUs (AMD EPYC).", "RPBE states of a free atom in the DFT code (1 atoms): 31 s on 8 vCPUs (AMD EPYC).", "RPBE points that settle a minimum, and its search for lower states, in the DFT code (65 atoms): 62 s on one H100.", "RPBE points that settle a saddle, and its search for lower states, in the DFT code (65 atoms): 57 s on one H100."]}